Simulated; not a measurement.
{"formula": "C20H16N2O8", "space_group": "P-1", "property": "refractive index and optical absorption", "method": {"name": "r²SCAN+rVV10 by independent particles, moved to HSE06's gap, without excitons, local fields, phonons or spin–orbit coupling", "program": "dft", "known_error": "In our tests on three crystals of molecules or rare-gas atoms the refractive index was 6 to 9% too high, partly because their relaxed cells are denser than the measured ones."}, "notes": ["Local fields, which are strong in a molecule or a molecular ion, would lower the index most along its bonds, and can halve the birefringence, though they hardly changed a carbonate's.", "The onsets rest on HSE06's gap, which is too narrow in such crystals, and leave out excitons, which lower a real edge and so take back much of that error, or reverse it. In our two tests, that gap lay 0.3 and 0.4 eV above the measured edge of absorption.", "The remaining notes are on the crystal's structure and ground state.", "In a crystal of molecules, the gap in r²SCAN+rVV10 was typically 35 to 45% narrower than by G₀W₀ in our tests."], "structure": {"cell": {"a": 5.381, "b": 6.59, "c": 12.665, "alpha": 95.35, "beta": 98.98, "gamma": 101.59}, "sites": [["C", "2i", 0.012, 0.1942, 0.0852], ["C", "2i", 0.0459, 0.0696, 0.1608], ["C", "2i", 0.0924, 0.4657, 0.6914], ["C", "2i", 0.1102, 0.1478, 0.5857], ["C", "2i", 0.1241, 0.8425, 0.4844], ["C", "2i", 0.1432, 0.5283, 0.3753], ["C", "2i", 0.2165, 0.3076, 0.6733], ["C", "2i", 0.2287, 0.3258, 0.0488], ["C", "2i", 0.2484, 0.6772, 0.4617], ["C", "2i", 0.2975, 0.0275, 0.2102], ["H", "2i", 0.1229, 1.0192, 0.8141], ["H", "2i", 0.1808, 0.8022, 0.9542], ["H", "2i", 0.1747, 0.5886, 0.7578], ["H", "2i", 0.2378, 0.4022, 0.3568], ["H", "2i", 0.3282, 0.4662, 0.9314], ["H", "2i", 0.3935, 0.2997, 0.7254], ["H", "2i", 0.4266, 0.6736, 0.5141], ["H", "2i", 0.5146, 0.0429, 0.3513], ["O", "2i", 0.1712, 0.375, 0.9514], ["O", "2i", 0.3492, 0.0825, 0.316], ["O", "2i", 0.4441, 0.3851, 0.1061], ["O", "2i", 0.4295, 0.9408, 0.1597], ["N", "2i", 0.2273, 0.9897, 0.5685]], "relaxed_in": "r²SCAN+rVV10", "starting_structure": "a measured one from the Crystallography Open Database"}, "values": {"refractive_index_at_long_wavelengths": 1.86, "electronic_permittivity": 3.46, "refractive_index_at_589_nm": 1.98, "refractive_index_at_589_nm_by_polarisation": {"at 49° from c": 1.66, "at 47° from a": 1.98, "at 32° from b": 2.25}, "birefringence_at_long_wavelengths": 0.434, "birefringence_at_589_nm": 0.593, "abbe_number": 6.4, "onset_of_direct_absorption_at_1_per_μm_eV": 2.79, "onset_above_band_gap_eV": 0.12, "onset_of_direct_absorption_at_10_per_μm_eV": 2.9, "direct_absorption_at_589_nm_per_μm": 0, "efficiency_of_an_ideal_solar_cell_0.5_μm_thick_by_direct_absorption_percent": 6.5}, "ground_state": {"method": "r²SCAN+rVV10", "program": "dft", "energy_above_hull_meV_per_atom": 232, "magnetic_order": "none"}, "notes_on_the_results": {"notes": ["Every transition is moved up by 0.63 eV, which makes the least direct gap 2.79 eV, as in HSE06. The band gap in HSE06 is 2.67 eV, and without phonons nothing is absorbed between the two.", "The transition across r²SCAN+rVV10's least direct gap, at Γ, is weak: its Kane energy 2|p|²/m is 0.28 eV, as a mean over polarisations. The first transition at that point whose mean Kane energy is 1 eV or more lies 0.55 eV higher.", "Some polarisation reaches 1 per μm at 2.79 eV, and each has done so by 3.85 eV. But they don't all reach it at once until 4.47 eV.", "Up to 10 eV, the mean ε₂, smoothed by 0.1 eV, has 6 peaks, of which the lowest in energy and the most prominent are 1.5 at 2.9 eV, 3.7 at 3.5 eV, 5.6 at 4.9 eV and 2.3 at 6.4 eV.", "Sunlight (AM1.5G) offers 4.3 mA/cm² above the band gap of 2.67 eV, of which a film 500 nm thick on a mirror, with no reflection at its front, absorbs 3.0 by direct transitions. With only the radiative loss of a perfect absorber with that gap, a film's efficiency would be 6.5%.", "The remaining notes are on the crystal's structure and ground state.", "Its volume ends 7% smaller than in the measured structure from which it began. The calculation leaves out thermal and zero-point expansion."]}, "run_times": {"this_property": ["HSE06 single point with band energies (46 atoms, 30 k-points, bands at 6 k-points): 25 s on 32 vCPUs (AMD EPYC).", "r²SCAN+rVV10 single point with independent-particle optics (46 atoms, 48 k-points, 24-point k-mesh for the optics, 185 bands, k·p interpolation between the k-points): 37 s on 16 vCPUs (AMD EPYC).", "r²SCAN+rVV10 single point with independent-particle optics (46 atoms, 48 k-points, 1 k-point for the optics, 59 empty bands): 25 s on 16 vCPUs (AMD EPYC).", "Together these used 30 vCPU-minutes."]}}